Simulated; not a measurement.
{"formula": "SmCoO3", "space_group": "Pnma", "property": "orbital make-up of the electronic states", "method": {"name": "r²SCAN+U (U = 2.3 eV on Co), with Löwdin's projections of the states", "program": "our DFT code", "known_error": "In our tests on eleven compounds of Cr to Ni, VASP's U, which acts on other orbitals than our DFT code's, gave the d states 1 to 9 points more of the valence edge, in one made the lowest empty state another band's, and moved the d states' centre up by up to 0.4 eV and the anion's p down by up to 0.6 in the five where those were compared, while another choice of orbitals often changes a share by 10 to 60% of itself."}, "notes": ["Our DFT code projects the states on free atoms' orbitals, made orthogonal by Löwdin's method, and our own script averages over energy, so counts and shares are approximate.", "A shell's centre is the mean energy of the middle 80% of its filled states, over all its element's atoms, and its marks are the means around their 10% and 90% points. Its count includes its share of the bonds, so a formally empty shell has one too.", "What a shell has below the lowest energy that is counted, as in the 2s bands of N, O and F, is left out, so its count can be short.", "Energies are from the valence-band top, and states are counted down to −12 eV. A shell may have gaps between its marks, so its centre is a mean and needn't be a level. Weight in a distant band can pull a mark far out, and the centre too.", "The U lowers the filled states of the shell that it acts on and raises the empty ones, so these figures depend on its size.", "The shares of the highest filled and the lowest empty state are means over any states that are degenerate with them. Those within 0.3 eV can differ, since a flatter band nearby can outweigh that state.", "The rest of the states lies in shells that aren't named, such as most elements' outer s, or in no orbital, as between the atoms. Most metals' empty p shells aren't projected on, so their neighbours' counts and shares take in part of that weight.", "The d shell of Sm is wide enough to take in part of the neighbours' states, so its weight in the filled states can be too high.", "The remaining notes are on the crystal's structure and ground state.", "Sm is calculated as trivalent, with its 4f electrons held in the core, so their moment and levels are left out. Its PAW file is pslibrary's, regenerated with an added f projector that was set by agreement with VASP.", "Sm's empty 4f level may really lie below the conduction band, and narrow the gap.", "In a compound of low-spin Fe, Co or Ni without moments, the gap in r²SCAN+U can be too wide as well as too narrow."], "structure": {"cell": {"a": 5.359, "b": 7.49, "c": 5.271}, "sites": [["Sm", "4c", 0.0505, 0.25, 0.4888], ["Co", "4a", 0, 0, 0], ["O", "4c", 0.4858, 0.25, 0.5797], ["O", "8d", 0.2094, 0.5421, 0.7082]], "relaxed_in": "r²SCAN+U (U = 2.3 eV on Co)", "starting_structure": "a measured one from the Crystallography Open Database"}, "values": {"filled_shells": {"Sm 5d": {"electrons_per_atom": 1.2, "centre_eV": -2.99, "lower_mark_eV": -5.1, "upper_mark_eV": -0.7}, "Co 3d": {"electrons_per_atom": 7.1, "centre_eV": -2.24, "lower_mark_eV": -4.5, "upper_mark_eV": -0.3}, "O 2p": {"electrons_per_atom": 4.9, "centre_eV": -2.56, "lower_mark_eV": -4.9, "upper_mark_eV": -0.4}}, "shares_within_0.3_eV_of_the_valence_band_top_percent": {"O 2p": 53, "Co 3d": 43, "Sm 5d": 2, "the rest": 2}, "shares_within_0.3_eV_of_the_conduction_band_bottom_percent": {"Co 3d": 80, "O 2p": 13, "Sm 5d": 1, "the rest": 6}, "shares_of_the_highest_filled_state_percent": {"O 2p": 53, "Co 3d": 45, "Sm 5d": 1, "the rest": 1}, "shares_of_the_lowest_empty_state_percent": {"Co 3d": 85, "O 2p": 8, "Sm 5d": 2, "the rest": 6}}, "ground_state": {"method": "r²SCAN+U", "program": "our DFT code", "energy_above_hull_meV_per_atom": 0, "magnetic_order_without_4f_moments": "none"}, "run_times": {"this_property": ["Our DFT code, r²SCAN+U single point with density of states (20 atoms, 100 k-points, 968-point k-mesh for the density of states): 37 s on 16 vCPUs (AMD EPYC)."]}}